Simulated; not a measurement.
{"formula": "Ta2Nb3B6", "space_group": "Cmmm", "property": "electric field gradients and quadrupole couplings", "method": {"name": "r²SCAN", "program": "dft", "known_error": "In our tests on 74 crystals, 83 quadrupole couplings of various elements lay typically 10% from the measured ones, and within 25% four times in five, though small ones can be far off."}, "notes": ["The gradients are for atoms at rest. Vzz is the tensor's principal value of largest size. A coupling is the size of eQVzz/h, for the isotope's tabulated quadrupole moment Q (Stone, IAEA, INDC(NDS)-0833, 2021). A site's number counts its element's sites in the structure's order.", "Spin–orbit coupling is left out, which can move the gradients at and beside Ta. In our tests it moved some heavy elements' by next to nothing, and Bi's in Bi₂Se₃ by over half."], "caution": "Some of these results are doubtful; see the notes after them.", "values": {"sites": {"Ta": {"Vzz_1e21_V_per_m2": 4.41, "asymmetry": 0.5, "isotope": "181Ta", "quadrupole_coupling_size_MHz": 338, "highest_NQR_line_MHz": 70.6}, "Nb1": {"Vzz_1e21_V_per_m2": -5.09, "asymmetry": 0.95, "isotope": "93Nb", "quadrupole_coupling_size_MHz": 39.4, "highest_NQR_line_MHz": 6.07}, "Nb2": {"Vzz_1e21_V_per_m2": 2.23, "asymmetry": 0.63, "isotope": "93Nb", "quadrupole_coupling_size_MHz": 17.3, "highest_NQR_line_MHz": 2.79}, "B1": {"Vzz_1e21_V_per_m2": -0.33, "asymmetry": 0.45, "Vzz_axis": "along c", "isotope": "11B", "quadrupole_coupling_size_MHz": 0.32, "highest_NQR_line_MHz": 0.165}, "B2": {"Vzz_1e21_V_per_m2": -0.24, "asymmetry": 0.05, "Vzz_axis": "along c", "isotope": "11B", "quadrupole_coupling_size_MHz": 0.233, "highest_NQR_line_MHz": 0.117}, "B3": {"Vzz_1e21_V_per_m2": 0.33, "asymmetry": 0.04, "Vzz_axis": "along a", "isotope": "11B", "quadrupole_coupling_size_MHz": 0.325, "highest_NQR_line_MHz": 0.163}}}, "structure": {"cell": {"a": 3.148, "b": 22.737, "c": 3.301}, "sites": [["Ta", "4i", 0, 0.3857, 0], ["Nb", "2a", 0, 0, 0], ["Nb", "4j", 0, 0.1943, 0.5], ["B", "4i", 0, 0.2729, 0], ["B", "4j", 0, 0.0823, 0.5], ["B", "4j", 0, 0.4602, 0.5]], "relaxed_in": "r²SCAN", "starting_structure": "a calculated one from the Open Quantum Materials Database"}, "ground_state": {"method": "r²SCAN", "program": "dft", "energy_above_hull_meV_per_atom": 5, "magnetic_order": "none"}, "notes_on_the_results": {"notes": ["By Löwdin's projections, B1's p orbital along the axis of Vzz holds 0.92 electrons, and the two across it 0.85 each on average; B2's p orbital along the axis of Vzz holds 0.93 electrons, and the two across it 0.86 each on average; B3's p orbital along the axis of Vzz holds 0.82 electrons, and the two across it 0.89 each on average. These counts move charge from anions to cations, so they compare only between sites with like neighbours, and to about 0.03 electron. In our tests an imbalance of under 0.2 electron followed the gradient poorly.", "At Ta, Nb1 and Nb2, a coarser mesh of k-points may change the gradient by up to a quarter, or by 0.04 × 10²¹ V/m² where it is small.", "Where the asymmetry is near 1, Vzz's sign and axis say little."]}, "run_times": {"this_property": ["r²SCAN single point with electric field gradients, 2 runs (11 atoms): 7 s (880 k-points) and 14 s (1,600 k-points) on 16 vCPUs (AMD EPYC).", "r²SCAN single point (11 atoms, 880 k-points): 8 s on 16 vCPUs (AMD EPYC).", "Together these used 7.7 vCPU-minutes."]}}